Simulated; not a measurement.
{"formula": "K2CuAsCl6", "space_group": "C2", "property": "Bader charges", "method": {"name": "r²SCAN+rVV10, with Bader's analysis of the density", "program": "our DFT code", "known_error": "In our tests on over 100 crystals, our DFT code's and VASP's mean charges of an element differed by 0.01 e in the median, and by about 0.3 e at most, in perchlorates, where our DFT code's match a calculation with all the electrons."}, "notes": ["Sites are numbered by element in the order of the structure's list, and are given only where an element's atoms differ by 0.05 e or more.", "A Bader charge is not an oxidation state: in a salt it's usually smaller, and in an alloy it also counts how the atoms share the space.", "Our own script averages the atoms' charges, and gives any maximum of the density on a bond between two like atoms of a non-metal or metalloid to those atoms.", "The remaining notes are on the crystal's structure and ground state.", "r²SCAN binds monovalent Cu in halides too weakly against divalent Cu and the metal, by 0.3 to 0.5 eV for each Cu atom in our tests against measurement. So it makes the real CuCl, CuBr and CuI unstable, and halides with less Cu too stable.", "r²SCAN+rVV10 puts Cu's and Ag's filled d levels too high, so such a compound's gap is typically 1 to 2 eV too narrow, and can close."], "values": {"mean_charges_e": {"K": 0.88, "Cu": 0.71, "As": 1.3, "Cl": -0.63}, "charges_of_unlike_sites_e": {"Cl1": -0.59, "Cl2": -0.68, "Cl3": -0.62}, "mean_basin_volumes_Å3": {"K": 21.9, "Cu": 13.2, "As": 14.4, "Cl": 29.3}}, "structure": {"cell": {"a": 11.571, "b": 7.213, "c": 7.515, "beta": 127.89}, "sites": [["K", "4c", 0.2463, 0, 0.7559], ["Cu", "2a", 0, 0.065, 0], ["As", "2b", 0, 0.4942, 0.5], ["Cl", "4c", 0.039, 0.7237, 0.3183], ["Cl", "4c", 0.0465, 0.2354, 0.299], ["Cl", "4c", 0.2322, 0.9606, 0.16]], "relaxed_in": "r²SCAN+rVV10", "starting_structure": "a calculated one from the Alexandria database"}, "ground_state": {"method": "r²SCAN+rVV10", "program": "our DFT code", "energy_above_hull_meV_per_atom": 23, "magnetic_order": "none"}, "notes_on_the_results": {"notes": ["The remaining notes are on the crystal's structure and ground state.", "The crystal's relaxation began in space group P1 with 10 atoms in the primitive cell, and ended within 0.03 Å of the higher symmetry of space group C2."]}, "run_times": {"this_property": ["Our DFT code, r²SCAN+rVV10 single point with Bader charges (10 atoms, 180 k-points): 21 s on 16 vCPUs (Intel Xeon)."]}}